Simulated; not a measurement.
{"material": "amorphous SiO₂/largely crystalline HfO₂ with an oxide layer of 50% Ca and 50% U", "family": "dipole layers between amorphous silica and largely crystalline hafnia", "design": {"dopant": "U", "codopant": "Ca", "share": 50}, "added_cations_1e14_per_cm2": {"Ca": 3.63, "U": 3.63}, "method": "Learned potentials made this structure. NEP89 quenched the two films, and PET-MAD relaxed them, and then, with every mass set to 25 u, melted the middle of the stack at 5000 K, held it at 3200 K for 4.5 ps, cooled it to 1400 K in 9 ps and then to 100 K, and relaxed it. r²SCAN at 500 eV (PAW, Γ point, dipole correction) then relaxed it for up to 12 steps, towards 0.12 eV/Å. Atoms tagged 0 stayed where the potentials put them, and those tagged 2 moved as one body. The undoped stacks' and crystalline oxides' values were calculated beforehand in the DFT code, with the same PAW files. A threshold shift is the vacuum step of a blank, which is the same stack with a layer of HfO₂, less this stack's.", "check_against_measurements": "This method missed its check: for six elements, differences between mean shifts were 0.32 V off, where 0.25 was allowed and predicting no change gives 0.44. That supports a large change's direction, and not its size. The other quantities are unchecked. No measured shift was compared for Ca. No measured shift was compared for U.", "limits": "There is no silicon channel, gate metal or fixed charge, and the layer was put at the interface by hand. The potentials have no explicit long-range electrostatics. PET-MAD's energies favour large dipoles more than r²SCAN's do, so it probably exaggerates differences between layers. The slab's free faces can set its gap. The melt's height is fixed by an assumed volume for each oxide, which the added thickness mostly repeats.", "note": "This is one small glass. Its step scatters from glass to glass by 0.6 to 1.2 V, depending on the layer, so only the mean of many is a prediction. A state's shares are as the DFT code divides it among the atoms, and another division would give other shares.", "zero_of_the_shifts": "The blank only adds HfO₂ to HfO₂, which should shift nothing, yet its vacuum step lies 0.26 ± 0.05 V from that of the stack with no layer, for an unknown cause. So the zero of these shifts is unsure by about that much, and those from the blank were mostly more negative than the measured ones.", "threshold_shift_of_all_cells_V": {"mean": -0.321, "standard_error": 0.074, "cells": 124, "mean_from_the_stack_with_no_layer": -0.041}, "r2SCAN": {"vacuum_step_hafnia_less_silica_eV": -1.975, "slab_gap_eV": 1.552, "highest_filled_state_shares": {"O": 0.94, "Si": 0.04, "Hf": 0.0, "U": 0.01, "Ca": 0.01}, "lowest_empty_state_shares": {"O": 0.11, "Si": 0.0, "Hf": 0.0, "U": 0.89, "Ca": 0.0}, "threshold_shift_V": 0.295, "largest_force_left_eV_per_angstrom": 0.545, "dopants": {"Ca": {"effective_coordination_number": 5.36, "oxygen_bond_angstrom": 2.369, "share_of_its_oxygens_on_Si": 0.37, "share_of_its_oxygens_on_Hf": 0.63}, "U": {"effective_coordination_number": 4.32, "oxygen_bond_angstrom": 2.002, "share_of_its_oxygens_on_Si": 0.28, "share_of_its_oxygens_on_Hf": 0.39}}, "Si_O_Si_bridges": 41, "oxygens_on_one_Si": 14, "O_O_bonds": 0}, "structure_from_the_learned_potentials": {"cell_angstrom": [10.5, 10.5, 30.0], "elements": "O O Si O O Si O Si Si O O O Si O O O O O O O O O O Si O O O O O Si Si O Si Si O O O O Si O O O O Si Si O Si Si Si O O Si Si O Si O O O Si O O O Si O Si O O Si O O O Si O O Hf O O O Hf O Hf O O O O O O Hf O O Hf O O O O O Hf O Hf O Hf O Hf O Hf Hf O Hf Hf Hf O Hf O O Hf O O Hf O Hf O Hf O O O O O O O O Hf Hf O Hf O O O O Hf O Hf O O O U O O U O O O Ca U O O O Ca O Ca Ca O O O U O O O O", "tags": "101110010000011110111100011001100101111000100010100000101101001000011010121221211211122112111121122211222212222121212122112212211112111222211212111111111111111111111111", "positions_angstrom": [[6.625, 7.118, 11.49], [4.267, 9.809, 9.027], [3.006, 5.733, 13.008], [0.082, 4.423, 11.67], [9.255, 0.555, 17.075], [1.011, 0.326, 6.979], [6.202, 9.382, 7.106], [7.378, 0.24, 12.287], [4.406, 6.244, 7.448], [1.91, 1.123, 5.878], [3.037, 5.492, 7.839], [6.726, 3.792, 5.419], [10.164, 8.204, 6.867], [1.088, 6.339, 10.208], [9.213, 4.833, 13.996], [2.62, 5.2, 14.48], [8.395, 3.29, 11.928], [7.624, 4.59, 7.837], [4.354, 8.472, 11.941], [2.814, 4.104, 17.041], [2.23, 9.786, 12.763], [2.941, 0.816, 10.674], [8.337, 10.475, 8.097], [10.288, 6.881, 9.408], [7.386, 8.302, 9.145], [1.738, 3.903, 9.533], [7.843, 9.358, 11.523], [5.408, 3.419, 7.7], [9.9, 5.67, 8.402], [2.704, 8.482, 11.914], [5.412, 7.36, 12.529], [10.489, 1.35, 7.685], [3.357, 1.663, 6.405], [1.358, 4.836, 10.796], [8.288, 2.269, 6.765], [2.257, 0.708, 16.778], [2.221, 7.148, 12.676], [3.883, 10.071, 14.804], [7.754, 7.996, 10.687], [9.252, 4.658, 5.915], [2.946, 2.609, 7.686], [0.332, 9.541, 6.254], [0.414, 9.652, 15.273], [2.288, 4.052, 8.014], [7.985, 3.82, 6.446], [8.599, 2.178, 9.401], [7.644, 2.631, 10.663], [4.647, 9.438, 7.486], [2.778, 10.136, 9.587], [0.233, 6.815, 6.232], [1.908, 10.267, 8.204], [6.268, 4.406, 8.69], [8.918, 1.454, 8.003], [4.84, 5.424, 6.082], [4.769, 0.884, 19.675], [10.433, 8.205, 8.481], [2.239, 8.795, 10.39], [6.569, 3.745, 10.113], [7.622, 9.087, 7.76], [9.157, 7.177, 10.56], [4.16, 0.255, 6.632], [5.475, 5.844, 8.657], [9.672, 3.744, 12.841], [4.175, 7.852, 7.238], [10.364, 5.351, 6.87], [8.543, 8.26, 6.707], [1.026, 4.237, 7.013], [9.044, 5.019, 15.599], [7.581, 4.447, 16.144], [4.233, 2.712, 5.488], [6.862, 1.292, 11.13], [5.255, 3.833, 6.104], [8.371, 6.094, 18.623], [6.861, 0.831, 24.521], [7.076, 2.676, 20.384], [6.864, 4.33, 24.531], [1.61, 0.829, 24.522], [8.763, 6.62, 15.82], [2.906, 9.571, 24.153], [5.448, 2.2, 18.978], [7.061, 6.054, 20.425], [9.632, 2.578, 22.762], [5.715, 0.895, 21.021], [5.327, 9.915, 19.172], [3.182, 0.995, 20.061], [9.303, 7.83, 24.574], [6.91, 6.077, 22.569], [4.338, 7.966, 19.029], [8.168, 0.844, 20.502], [6.906, 9.58, 22.564], [1.968, 6.036, 20.345], [5.848, 6.352, 18.789], [3.063, 7.801, 20.657], [5.73, 7.872, 20.817], [6.91, 2.587, 22.567], [4.601, 6.004, 12.838], [9.578, 0.824, 19.025], [1.658, 6.075, 22.569], [2.908, 2.574, 24.155], [6.862, 7.832, 24.523], [7.081, 9.493, 20.43], [8.277, 2.676, 18.651], [8.158, 9.577, 24.148], [4.378, 9.573, 22.762], [0.244, 0.828, 23.048], [8.159, 2.576, 24.152], [3.157, 6.347, 18.525], [8.158, 6.077, 24.155], [2.907, 6.072, 24.157], [0.243, 7.827, 23.049], [4.052, 7.824, 24.58], [6.942, 6.263, 16.985], [4.056, 4.323, 24.581], [6.023, 10.486, 13.218], [5.492, 7.825, 23.052], [0.559, 7.827, 20.917], [4.381, 6.075, 22.769], [9.72, 7.788, 19.362], [1.61, 7.824, 24.525], [0.247, 4.328, 23.052], [0.406, 6.032, 19.065], [1.815, 9.56, 20.418], [9.303, 0.825, 24.573], [9.63, 9.579, 22.756], [4.71, 2.411, 12.754], [4.051, 0.819, 24.575], [1.661, 2.584, 22.568], [8.637, 0.773, 13.058], [0.45, 4.258, 20.874], [6.108, 0.564, 16.242], [3.22, 5.842, 16.377], [5.497, 4.327, 23.056], [5.815, 4.338, 20.827], [1.7, 2.628, 20.472], [0.236, 9.654, 19.224], [4.383, 2.577, 22.768], [1.656, 9.576, 22.566], [9.306, 4.326, 24.575], [5.492, 0.825, 23.05], [8.31, 9.325, 18.847], [9.729, 4.316, 18.974], [1.614, 4.327, 24.53], [5.146, 5.667, 16.385], [9.631, 6.078, 22.765], [9.161, 8.939, 16.208], [10.38, 8.083, 17.365], [2.616, 4.739, 11.805], [3.742, 0.887, 12.768], [2.93, 4.222, 20.288], [10.089, 4.306, 16.641], [2.354, 1.654, 13.858], [4.458, 4.3, 18.691], [2.342, 9.435, 16.394], [2.149, 7.619, 15.908], [8.078, 9.612, 14.857], [5.867, 7.856, 14.038], [0.25, 0.508, 13.41], [0.376, 2.532, 18.923], [1.506, 3.158, 15.448], [7.761, 2.145, 16.46], [8.32, 4.363, 20.498], [2.706, 9.196, 18.629], [10.478, 2.691, 13.728], [5.788, 9.472, 15.288], [7.041, 8.253, 16.72], [4.408, 8.519, 16.888], [8.263, 7.725, 20.781], [0.636, 0.86, 20.948]]}, "structure_after_r2SCAN": {"cell_angstrom": [10.5, 10.5, 30.0], "elements": "O O Si O O Si O Si Si O O O Si O O O O O O O O O O Si O O O O O Si Si O Si Si O O O O Si O O O O Si Si O Si Si Si O O Si Si O Si O O O Si O O O Si O Si O O Si O O O Si O O Hf O O O Hf O Hf O O O O O O Hf O O Hf O O O O O Hf O Hf O Hf O Hf O Hf Hf O Hf Hf Hf O Hf O O Hf O O Hf O Hf O Hf O O O O O O O O Hf Hf O Hf O O O O Hf O Hf O O O U O O U O O O Ca U O O O Ca O Ca Ca O O O U O O O O", "tags": "101110010000011110111100011001100101111000100010100000101101001000011010121221211211122112111121122211222212222121212122112212211112111222211212111111111111111111111111", "positions_angstrom": [[6.682, 7.013, 11.458], [4.267, 9.809, 9.027], [3.078, 5.845, 12.928], [0.34, 3.989, 11.675], [9.79, 0.919, 16.626], [1.011, 0.326, 6.979], [6.202, 9.382, 7.106], [7.478, 0.317, 11.995], [4.406, 6.244, 7.448], [1.91, 1.123, 5.878], [3.037, 5.492, 7.839], [6.726, 3.792, 5.419], [10.164, 8.204, 6.867], [1.022, 6.263, 10.275], [9.647, 5.208, 13.629], [2.657, 5.264, 14.364], [8.386, 3.446, 11.899], [7.624, 4.59, 7.837], [4.507, 8.525, 11.856], [3.208, 4.282, 16.858], [2.529, 9.928, 12.783], [2.964, 0.91, 10.615], [8.337, 10.475, 8.097], [10.288, 6.881, 9.408], [7.386, 8.302, 9.145], [1.799, 3.86, 9.529], [7.722, 9.32, 11.451], [5.408, 3.419, 7.7], [9.9, 5.67, 8.402], [2.866, 8.597, 11.91], [5.546, 7.437, 12.525], [10.489, 1.35, 7.685], [3.357, 1.663, 6.405], [1.43, 4.769, 10.79], [8.288, 2.269, 6.765], [2.287, 0.933, 16.417], [2.312, 7.268, 12.624], [4.154, 10.574, 14.683], [7.753, 7.94, 10.656], [9.252, 4.658, 5.915], [2.946, 2.609, 7.686], [0.332, 9.541, 6.254], [0.678, 9.84, 14.803], [2.288, 4.052, 8.014], [7.985, 3.82, 6.446], [8.599, 2.178, 9.401], [7.664, 2.704, 10.638], [4.647, 9.438, 7.486], [2.791, 10.185, 9.568], [0.233, 6.815, 6.232], [1.908, 10.267, 8.204], [6.268, 4.406, 8.69], [8.918, 1.454, 8.003], [4.84, 5.424, 6.082], [5.347, 1.239, 19.188], [10.433, 8.205, 8.481], [2.256, 8.887, 10.436], [6.586, 3.822, 10.129], [7.622, 9.087, 7.76], [9.176, 7.178, 10.564], [4.16, 0.255, 6.632], [5.475, 5.844, 8.657], [9.709, 3.781, 12.801], [4.175, 7.852, 7.238], [10.364, 5.351, 6.87], [8.543, 8.26, 6.707], [1.026, 4.237, 7.013], [9.492, 5.421, 15.23], [8.061, 4.786, 15.769], [4.233, 2.712, 5.488], [6.755, 1.388, 10.973], [5.255, 3.833, 6.104], [8.86, 6.457, 18.158], [7.47, 1.2, 24.03], [7.663, 3.027, 19.894], [7.473, 4.699, 24.04], [2.218, 1.198, 24.031], [9.143, 7.009, 15.4], [3.514, 9.94, 23.662], [6.037, 2.553, 18.516], [7.626, 6.414, 19.948], [10.24, 2.948, 22.271], [6.307, 1.234, 20.526], [5.855, 10.254, 18.689], [3.762, 1.366, 19.563], [9.911, 8.2, 24.083], [7.518, 6.446, 22.079], [4.872, 8.298, 18.612], [8.755, 1.179, 19.997], [7.515, 9.949, 22.073], [2.505, 6.396, 19.895], [6.329, 6.677, 18.36], [3.621, 8.185, 20.209], [6.305, 8.238, 20.333], [7.519, 2.956, 22.077], [4.665, 6.151, 12.924], [10.174, 1.257, 18.545], [2.266, 6.444, 22.079], [3.517, 2.943, 23.665], [7.47, 8.201, 24.032], [7.652, 9.853, 19.932], [8.868, 3.037, 18.182], [8.766, 9.946, 23.657], [4.986, 9.942, 22.271], [0.852, 1.197, 22.557], [8.767, 2.946, 23.661], [3.646, 6.683, 18.111], [8.767, 6.446, 23.664], [3.515, 6.441, 23.666], [0.852, 8.196, 22.558], [4.66, 8.194, 24.089], [7.302, 6.559, 16.538], [4.665, 4.692, 24.091], [6.222, 10.719, 13.089], [6.101, 8.194, 22.561], [1.13, 8.194, 20.433], [4.989, 6.444, 22.278], [10.269, 8.132, 18.894], [2.218, 8.193, 24.034], [0.855, 4.697, 22.561], [0.936, 6.406, 18.603], [2.337, 9.939, 19.944], [9.911, 1.194, 24.082], [10.238, 9.948, 22.266], [4.819, 2.67, 12.852], [4.659, 1.188, 24.084], [2.269, 2.953, 22.078], [8.911, 0.884, 12.33], [1.029, 4.622, 20.384], [6.558, 0.891, 15.995], [3.562, 5.99, 16.096], [6.106, 4.696, 22.565], [6.401, 4.692, 20.347], [2.296, 3.017, 19.97], [0.736, 10.014, 18.773], [4.991, 2.946, 22.278], [2.265, 9.944, 22.075], [9.914, 4.695, 24.085], [6.1, 1.194, 22.559], [8.821, 9.617, 18.295], [10.256, 4.697, 18.509], [2.222, 4.696, 24.039], [5.496, 5.832, 16.062], [10.239, 6.446, 22.275], [9.482, 9.302, 15.881], [10.89, 8.45, 16.886], [2.75, 4.863, 11.708], [3.922, 1.135, 12.634], [3.513, 4.608, 19.901], [10.58, 4.777, 16.264], [2.363, 1.978, 13.458], [5.038, 4.611, 18.304], [2.56, 9.677, 16.004], [2.643, 7.876, 15.502], [8.395, 10.078, 14.56], [6.126, 8.06, 13.918], [0.429, 0.759, 13.014], [0.959, 2.925, 18.401], [1.753, 3.246, 15.39], [8.338, 2.433, 15.796], [8.891, 4.727, 20.047], [3.204, 9.534, 18.145], [10.075, 2.738, 14.004], [6.092, 9.798, 15.102], [7.445, 8.575, 16.397], [4.874, 8.788, 16.498], [8.83, 8.111, 20.317], [1.218, 1.255, 20.44]]}, "run_times": ["melt and quench of 2 cells with the learned potential PET-MAD, 64 runs (168 atoms): 3,967 to 7,503 s each on 4 vCPUs (AMD EPYC).", "r²SCAN relaxation, 128 runs (168 atoms): 435 to 2,648 s each on 16 vCPUs (AMD EPYC, Intel Xeon).", "HSE06 single point, 4 runs (168 atoms): 721 to 2,052 s each on 16 vCPUs (AMD EPYC, Intel Xeon)."]}